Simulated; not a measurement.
{"formula": "Mn4FeAl5", "space_group": "P4/mmm", "property": "magnetic ground state among collinear orders", "method": {"name": "r²SCAN", "program": "dft", "known_error": "On metals of V to Ni other than oxides and halides in our tests, it told rightly whether a magnet has a net moment or is an antiferromagnet in 82 of 96, made strong magnets' net moments 14% too large on average, and gave moments to 13 of 22 that have no magnetic order. Its competing phases and elements may have used one too. Put on one zero, their energies agreed within 0.13 meV per atom in nine of ten, but about one magnetic run in fifty ended in another state."}, "notes": ["The moments are spins alone, and a site's is that within a sphere whose radius is about 0.4 of its atom's shortest bond.", "A label such as Mn1 counts that element's sites, in the structure's order.", "r²SCAN puts the magnetic metals Cr, Fe and Co too low in energy beside many of their compounds, so one that has been made can seem unstable, most of all where that element is among its competing phases.", "r²SCAN can give a metal moments that are too large, or that the real one lacks, and can choose the wrong order.", "r²SCAN's large moments on Mn made several metals' volumes over 5% too large in our tests."], "caution": "Some of these results are doubtful; see the notes after them.", "structure": {"cell": {"a": 2.76, "c": 17.943}, "sites": [["Mn", "2g", 0, 0, 0.1975], ["Mn", "2g", 0, 0, 0.3994], ["Fe", "1a", 0, 0, 0], ["Al", "1d", 0.5, 0.5, 0.5], ["Al", "2h", 0.5, 0.5, 0.0974], ["Al", "2h", 0.5, 0.5, 0.2985]], "relaxed_in": "r²SCAN", "starting_structure": "a calculated one from the Alexandria database"}, "values": {"magnetic_order": "antiferromagnetic", "kind_of_order_is_decided_in_this_method": true, "net_moment_μB_per_formula_unit": 0.0, "site_moments_μB": {"Mn1": [3.14, -3.14], "Mn2": [3.15, -3.15], "Fe": [2.58, -2.58]}, "list_of_orders": [{"order": "the ground state's order (spins opposed in none of the Mn1–Mn1 pairs at 2.76 Å, all of the Fe–Mn1 pairs at 3.54 Å, all of the Mn2–Mn2 pairs at 3.61 Å and all of the Mn1–Mn2 pairs at 3.62 Å)", "energy_meV_per_magnetic_atom": -56}, {"order": "spins opposed in none of the Mn1–Mn1 pairs at 2.76 Å, all of the Fe–Mn1 pairs at 3.54 Å, none of the Mn2–Mn2 pairs at 3.61 Å and all of the Mn1–Mn2 pairs at 3.62 Å", "energy_meV_per_magnetic_atom": -47}, {"order": "Fe opposed to Mn (spins opposed in none of the Mn1–Mn1 pairs at 2.76 Å, all of the Fe–Mn1 pairs at 3.54 Å, none of the Mn2–Mn2 pairs at 3.61 Å and none of the Mn1–Mn2 pairs at 3.62 Å)", "energy_meV_per_magnetic_atom": -33}, {"order": "parallel spins", "energy_meV_per_magnetic_atom": 0}, {"order": "spins opposed in all of the Mn1–Mn1 pairs at 2.76 Å, none of the Fe–Mn1 pairs at 3.54 Å, all of the Mn2–Mn2 pairs at 3.61 Å and none of the Mn1–Mn2 pairs at 3.62 Å", "energy_meV_per_magnetic_atom": 72}]}, "ground_state": {"method": "r²SCAN", "program": "dft", "energy_above_hull_meV_per_atom": 12}, "notes_on_the_results": {"notes": ["By their coarse meshes of k-points, the list's energies can be several meV off.", "Spins are parallel out to 2.76 Å, and opposed in all of the Fe–Mn1 pairs at 3.54 Å and in all of the Mn2–Mn2 pairs at 3.61 Å. The spins form alternating (001) layers, 3.6 Å apart.", "This is the lowest state found from 53 collinear starts. The list's distances and energies, per Mn or Fe atom, are from rougher runs with fewer k-points, on one structure close to the final one. With the two compared states relaxed and with the full k-points, this state lies 40 meV per Mn or Fe atom below parallel spins. The list leaves out further states, from −22 up.", "Parallel spins gain 8.6 meV per Mn or Fe atom when they are relaxed from the opposed order's symmetrised structure and larger moments. That shifts atoms by up to 0.11 Å, and the gain includes any tilts or other moves that come with it. The comparison of the orders is with that state."]}}